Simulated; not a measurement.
{"step": "HCN* → CN* + H*", "face": "MnP-type RhSi(011)", "about": "Part of a network of reactions for the thermal atomic layer deposition of RhSi on itself. The slab was cut from the crystal at rev-vdW-DF2's lattice (a = 5.570, b = 3.107, c = 6.393 Å), and is 7.0 Å thick, with its lowest 50% of atoms held and Si outermost. In rev-vdW-DF2 it had the lowest surface energy of 38 endings of 9 low-index faces that aren't polar, each in its smallest cell, at chemical potentials midway between those of the film's equilibria with its two neighbouring solids. In rev-vdW-DF2's tests of this slab with Cl, CO and an adatom, a finer k-mesh than the energies' moved an energy of adsorption by up to 0.02 eV (1.2%), and more held layers by 0.05 eV (3.8%), where the percentages are of those energies' mean size. The film is taken to be this form of the crystal, though it may grow in another, or be amorphous.", "method": "Plane-wave PAW DFT in our DFT code. rev-vdW-DF2 made the structures and vibrations, from starts that learned potentials proposed, and r²SCAN+rVV10, optB88-vdW and RPBE are single points on those structures. optB88-vdW is close kin to rev-vdW-DF2, so their agreement shows little, and RPBE has no dispersion, so it binds large fragments too weakly. A star marks what is adsorbed. Each fragment is alone in its cell on a clean face, where a film that grows is crowded and rough. Energies are electronic, with no zero-point energy unless they say so. The slab is Rh48Si48, with its lowest 48 atoms held, in a cell of 1.58 nm² by 25 Å, with a dipole correction. Its k-mesh is 2×2 shifted for structures and 2×2 shifted for energies, which are extrapolated from a Gaussian smearing of 0.2 eV. Each energy had a search for lower electronic states. rev-vdW-DF2's also tested for a magnet, and the other methods have spin only where it found one. Wavenumbers are with the slab held still, so by the reduced mass the stretch of a bond to one of its atoms is too low, by up to about half where that atom is much the lighter. Reactants and products are each at their lowest found, and apart, from runs that aren't among those timed here. Free molecules and solids were relaxed in rev-vdW-DF2 too, in cells and meshes of their own, and each method has one cutoff for them and the slab. Atoms count as bonded within 1.22 times the sum of their covalent radii plus 0.1 Å, and hollows of different stacking aren't told apart.", "search": "The learned potential PET-MAD began 18 scans and 40 guesses with the bonds half made, and refined the lowest, which it also tried at 24 other places. Another learned potential climbed from 32 copies of the lowest tops. DFT tried 3 of the lowest paths, and a lower one may exist. Moves between sites and conformers are taken to be faster than the step. One calculator jumped between all these structures, which is the likely cause of any warning on its trajectory's energy.", "known_errors": ["Against 15 barriers of small molecules on Ru, Rh, Ir and NiAl, derived from measurements (three are those of functionals that match molecular beams, one of them RPBE), the mean absolute error was 0.41 eV (46% of the mean size) in rev-vdW-DF2, 0.50 (55%) in r²SCAN+rVV10, 0.35 (39%) in optB88-vdW and 0.16 (18%) in RPBE. On average rev-vdW-DF2 put the 7 from the gas 0.56 eV (77%) too low, the 5 splittings on the surface 0.29 eV (31%) too low and the 3 recombinations 0.28 eV (22%) too high. In rev-vdW-DF2, 29 differences between them of over 0.2 eV (0.87 on average) were 58% off, and 86% had the right sign. So rev-vdW-DF2 missed our pass mark (0.2 eV and 25%, with differences under 50% off and 85% right in sign). RPBE met it. Trends between faces are barely tested. No measured case had a halogen, a precursor or a large ligand, or was on Mo or a silicide.", "A random 162 steps were searched again on PET-MAD alone, about three times as hard and from another seed. In rev-vdW-DF2 its top was over 0.1 eV lower (about 14% of a typical barrier) in 24, and that much higher in 11. Only 10 of the lower ones were converged saddles that lead to the products, and those were at most 0.5 eV lower.", "As a test of the program alone, VASP made r²SCAN+rVV10 single points on the same structures for 1099 steps of smaller fragments without spin. Its barriers differed from our DFT code's by a mean 0.004 eV (0.6% of their mean size), and by at most 0.03."], "outcome": "The top is a saddle that was converged on DFT's forces, with a negative curvature along its mode. DFT relaxations from its two sides gave the structures before and after it. Those could stop at 0.05 eV/Å, so either may be a shelf and no true minimum.", "top_above_the_reactants_eV": {"rev-vdW-DF2": 0.97, "r²SCAN+rVV10": 1.08, "optB88-vdW": 0.99, "RPBE": 1.01, "range": "0.11 eV, 11% of their mean size (0.11 eV without RPBE)"}, "top_above_the_free_molecule_eV": {"rev-vdW-DF2": -0.08, "r²SCAN+rVV10": -0.1, "optB88-vdW": -0.01, "RPBE": 0.53, "range": "0.63 eV, 350% of their mean size (0.09 eV without RPBE)", "signs": "differ, but only by RPBE's"}, "reaction_energy_eV": {"rev-vdW-DF2": 0.06, "r²SCAN+rVV10": 0.0, "optB88-vdW": -0.09, "RPBE": -0.24, "range": "0.30 eV, of values near zero (0.15 eV without RPBE)", "signs": "differ"}, "rates": {"about": "By transition-state theory, at kT/h over the highest in free energy of the top and the two sides, with no tunnelling, diffusion or count of equivalent paths. Where two fragments meet, a constant is per site, and is to be multiplied by both coverages. The adsorbate's atoms vibrate harmonically on a rigid slab, with imaginary modes and those under 50 cm⁻¹ raised to that, which understates the entropy of what is loosely bound.", "°C": [200, 300, 400], "forward": {"rev-vdW-DF2_zero_point_change_to_the_top_eV": -0.15, "rev-vdW-DF2_prefactor_over_the_top_at_300_°C_per_s": "1.1e+13", "log10_rate_constant_per_s": {"rev-vdW-DF2": [4.3, 5.9, 7.0], "r²SCAN+rVV10": [3.1, 4.9, 6.2], "optB88-vdW": [4.1, 5.7, 6.9], "RPBE": [3.9, 5.5, 6.7], "range": [1.2, 1.0, 0.8], "range_without_RPBE": [1.2, 1.0, 0.8]}}, "backward": {"rev-vdW-DF2_zero_point_change_to_the_top_eV": -0.06, "rev-vdW-DF2_prefactor_over_the_top_at_300_°C_per_s": "6.4e+11", "log10_rate_constant_per_s": {"rev-vdW-DF2": [2.7, 4.3, 5.4], "r²SCAN+rVV10": [1.0, 2.9, 4.2], "optB88-vdW": [0.9, 2.8, 4.2], "RPBE": [-0.9, 1.3, 2.9], "range": [3.6, 3.0, 2.5], "range_without_RPBE": [1.8, 1.5, 1.2]}}, "from_the_gas": {"about": "Of an ideal gas that is trapped at every collision, and then either leaves or takes this step, on 15 sites a nm².", "collisions_per_site_and_s_at_10_Pa": [16000.0, 14000.0, 13000.0], "log10_chance_per_collision": {"rev-vdW-DF2": [-1.9, -2.1, -2.2], "r²SCAN+rVV10": [-1.7, -1.9, -2.1], "optB88-vdW": [-2.6, -2.7, -2.7], "RPBE": [-8.4, -7.5, -6.8], "range": [6.7, 5.6, 4.7], "range_without_RPBE": [0.9, 0.8, 0.6]}}}, "in_rev-vdW-DF2": {"apart": {"HCN*": "C to 1 Rh and 1 Si; N to 1 Si", "CN*": "C to 1 Si", "H*": "H to 1 Si"}, "along_the_path": {"before": {"eV_against_the_top_on_the_structures_mesh": -0.91, "parting_C1–H2_Å": 1.1, "bonded": "C to 1 Rh and 1 Si; N to 1 Si"}, "top": {"eV_against_the_top_on_the_structures_mesh": 0.0, "parting_C1–H2_Å": 1.62, "bonded": "C to 2 Rh and 1 Si; H to 1 Rh; N to 1 Si"}, "after": {"eV_against_the_top_on_the_structures_mesh": -0.27, "parting_C1–H2_Å": 2.55, "bonded": "C to 2 Rh and 1 Si; H to 1 Rh and 1 Si; N to 1 Si"}}, "at_the_top": {"bonds_to_the_slab_Å": {"C1–Rh(s)": [2.04, 2.2], "C1–Si(s)": [2.34], "H2–Rh(s)": [1.66], "N3–Si(s)": [1.86]}, "own_bonds_Å": {"C1–N3": 1.24}, "bader_charge_e": -0.93, "bader_charges_e": {"C1": 0.54, "H2": -0.0, "N3": -1.46}, "work_function_eV": {"clean": 4.84, "with_it": 4.99}, "d_band_centre_of_the_bonded_atoms_when_clean_eV": -2.07, "largest_move_of_a_slab_atom_Å": 0.46, "wavenumbers_cm-1": "714i 191 261 332 385 410 553 1597 1743", "structure_Å": "C1 0.00 0.00 0.94; H2 -1.15 0.97 1.54; N3 0.23 -1.02 1.62; Rh(s) 1.25 0.27 -0.85; Rh(s) -1.25 1.24 -0.09; Si(s) 0.99 -2.00 0.24"}}, "notes": ["No barrier was sought between the gas and its adsorbed state."], "run_times": ["a search for a fragment's poses with the learned potential PET-MAD (99 atoms): 202 s on 16 vCPUs (AMD EPYC).", "a search for a step's saddles with the learned potential PET-MAD (99 atoms): 886 s on 16 vCPUs (AMD EPYC).", "rev-vdW-DF2 search for a saddle and its ends in our DFT code, with the learned potential PET-MAD choosing the steps, 2 runs (99 atoms): 1,755 to 1,809 s each on 16 vCPUs (Intel Xeon).", "rev-vdW-DF2 relaxation of a slab in our DFT code (96 atoms): 34 s on 16 vCPUs (AMD EPYC).", "rev-vdW-DF2 single point on a slab in our DFT code, with a search for lower electronic states, 3 runs (96 to 99 atoms): 30 to 1,243 s each on 16 vCPUs (AMD EPYC, Intel Xeon).", "r²SCAN+rVV10 single point on a slab in our DFT code, with a search for lower electronic states, 2 runs (96 to 99 atoms): 138 to 224 s each on 16 vCPUs (AMD EPYC).", "optB88-vdW single point on a slab in our DFT code, with a search for lower electronic states, 2 runs (96 to 99 atoms): 26 to 59 s each on 16 vCPUs (AMD EPYC, Intel Xeon).", "RPBE single point on a slab in our DFT code, with a search for lower electronic states, 2 runs (96 to 99 atoms): 19 to 32 s each on 16 vCPUs (AMD EPYC).", "searches for saddles and their ends with a learned potential, and not DFT (99 atoms): 28 s on one shared H100.", "rev-vdW-DF2 force constants of an adsorbate by finite differences in our DFT code (99 atoms): 411 s on 16 vCPUs (AMD EPYC)."]}